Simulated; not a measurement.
{"formula": "Hf3MnCo2", "space_group": "P4/mmm", "property": "plasma frequency and Fermi velocity", "method": {"name": "r²SCAN", "program": "The DFT code and BoltzTraP2 26.3.1", "known_error": "In our tests on 28 metals, its plasma frequencies missed the measured ones by 13% in the median and were mostly too high, most of all in the magnets Fe and FeSn, at 1.7 and 2.6 times the measured."}, "notes": ["BoltzTraP2 interpolated the bands from 528 irreducible k-points. The sums over the Fermi surface are at 300 K, without spin–orbit coupling. The plasma frequency is Drude's, unscreened. All electrons are taken to have one mean free path λ, which isn't calculated. Correlations that make electrons heavier are left out.", "These are the figures of the magnetic order that is given, and can change much with that order.", "The remaining notes are on the crystal's structure and ground state.", "r²SCAN puts the magnetic metals Cr, Fe and Co too low in energy beside many of their compounds, so one that has been made can seem unstable, most of all where that element is among its competing phases.", "r²SCAN can give a metal moments that are too large, or that the real one lacks, and can choose the wrong order."], "structure": {"cell": {"a": 3.151, "c": 9.498}, "sites": [["Hf", "1a", 0, 0, 0], ["Hf", "2g", 0, 0, 0.3378], ["Mn", "1d", 0.5, 0.5, 0.5], ["Co", "2h", 0.5, 0.5, 0.1652]], "relaxed_in": "r²SCAN", "starting_structure": "a calculated one from the Alexandria database"}, "values": {"plasma_frequency_eV": 3.98, "rms_fermi_velocity_1e5_m_per_s": 4.33, "resistivity_times_mean_free_path_1e-16_ohm_m2": 14.8, "lowest_plasma_frequency_eV": 3.86, "highest_plasma_frequency_eV": 4.03, "resistivity_times_mean_free_path_along_best_axis_1e-16_ohm_m2": 14.7, "resistivity_times_mean_free_path_along_worst_axis_1e-16_ohm_m2": 15.1, "spin_polarisation_of_current_percent": 30}, "ground_state": {"method": "r²SCAN", "program": "dft", "energy_above_hull_meV_per_atom": 47, "magnetic_order": "ferrimagnetic"}, "notes_on_the_results": {"notes": ["The plasma frequency is 4.03 eV in the ab plane and 3.86 along c, with a root mean square of 3.98.", "The resistivity times λ is 14.7 × 10⁻¹⁶ Ω m² in the ab plane and 15.1 along c, with a harmonic mean of 14.8.", "The mean plasma frequency is 3.20 eV for the majority spin and 2.36 eV for the minority spin, which add in squares. In these sums the two spins have 0.41 and 0.10 states per eV and atom, with root-mean-square velocities of 3.88 and 5.84 × 10⁵ m/s. With one relaxation time, the current's spin polarisation is 30%, in favour of the majority spin."]}, "run_times": {"this_property": ["r²SCAN single point with band energies (6 atoms, 968 k-points, bands at 90 k-points, spin-polarised): 35 s on 4 vCPUs (AMD EPYC).", "r²SCAN single point with band energies, 4 runs (6 atoms, 968 k-points, spin-polarised): from 18 s (bands at 216 k-points) to 23 s (bands at 320 k-points) on 16 vCPUs (AMD EPYC), summing to 82 s.", "BoltzTraP2, band interpolation and Boltzmann transport, 3 runs (6 atoms, 12 bands): from 8 s (90 irreducible k-points) to 8 s (528 irreducible k-points) on 4 vCPUs (AMD EPYC), summing to 24 s.", "Together these used 26 vCPU-minutes."]}}